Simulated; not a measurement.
{"material": "amorphous La₂Sn₂O₇ on 4H-SiC", "family": "amorphous insulators on GaN and silicon carbide", "design": {"channel": "4H-SiC", "host": "La", "guest": "Sn", "share": 0.5, "nitrogen": 0}, "what": "one periodic stack of amorphous La₂Sn₂O₇ and 4H-SiC(0001), with two interfaces", "formula": "La16Sn16C120H24O68Si120", "method": "Quenched from the melt with the learned potential PET-MAD, and partly relaxed in r²SCAN with the channel's inner planes held. The barriers use this stack's line-up, HSE06 edges for the channel, and dielectric-dependent PBE0 edges for the vibrating glass. The channel is two mirrored halves, whose backs are capped with hydrogen and face each other across a gap.", "check_against_measurements": {"summary": "Barriers for holes were compared with 18 photoemission values from three groups, mostly of simple oxides on GaN. A change of insulator within one group's values was 0.63 eV off, against 1.03 eV for predicting no change, but among the metal oxides alone it was hardly better than predicting no change. Barriers for electrons failed the same check (1.6 eV off, no better than no change), and oxynitrides, the interface's own dipole and the other properties are unchecked.", "properties": {"barrier for holes": {"bar": "missed, with an error in a change of 0.63 eV, where 0.5 was allowed and predicting no change gives 1.03", "least_change_taken_as_resolved": "0.65 eV"}}, "failed": {"barrier for electrons": "an error in a change of 1.63 eV, against a bar of 0.50 and 1.60 for predicting no change"}}, "known_limit": "Against 12 measured cases on GaN and SiC, ten of this method's conduction edges were within about 0.8 eV, as often high as low. MgO's was about 3 eV too low, and that of an oxide of Al and Ti 1.5 eV too high. So a change in the barrier for electrons between insulators was no better than predicting none.", "caveats": ["By our own rule, a cell is partly crystallised if its cations' strongest Bragg peak is over half a perfect crystal's. Glassy ones have 0.15 to 0.4 of it, and some lie between.", "The hybrid's gaps of these glasses can miss those of real films by about 2 eV either way. Silica's is 9.9 eV against a measured 8.9 (Afanas'ev and Stesmans, 2000), and MgO's barriers on GaN are 2.3 eV for holes and 0.1 for electrons, against a measured 1.2 and 2.8 (Supardan and colleagues, 2019)."], "quench_ps": 14.1, "partly_crystallised": false, "strongest_bragg_peak_of_the_cations": 0.305, "barriers_ev": {"electrons": null, "holes": null}, "r2scan_gap_at_one_k_point_ev": 0.218, "largest_force_left_ev_angstrom": 1.136, "structure_from_learned_potential": {"lattice_angstrom": [[9.228, 5.328, 0.0], [-9.228, 5.328, 0.0], [0.0, 0.0, 44.513]], "sites_fractional": [["Si", 0.9988, 0.5054, 0.6163], ["Si", 0.166, 0.8354, 0.6155], ["Si", 0.9998, 0.0073, 0.6151], ["Si", 0.1657, 0.3381, 0.6154], ["Si", 0.3328, 0.6692, 0.6154], ["Si", 0.331, 0.1692, 0.6169], ["Si", 0.4975, 0.5017, 0.6151], ["Si", 0.6671, 0.8394, 0.6174], ["Si", 0.4978, 0.0029, 0.6164], ["Si", 0.6657, 0.3415, 0.6184], ["Si", 0.8364, 0.6751, 0.617], ["Si", 0.8313, 0.1682, 0.617], ["C", 0.1666, 0.6693, 0.601], ["C", 0.3327, 0.0027, 0.6015], ["C", 0.1676, 0.1725, 0.601], ["C", 0.3325, 0.5033, 0.6008], ["C", 0.5, 0.8372, 0.6017], ["C", 0.4988, 0.3356, 0.6016], ["C", 0.6662, 0.6711, 0.6024], ["C", 0.8309, 0.0033, 0.6011], ["C", 0.6652, 0.1714, 0.603], ["C", 0.832, 0.5051, 0.602], ["C", 0.0015, 0.8388, 0.6013], ["C", 0.9972, 0.3353, 0.602], ["Si", 0.1665, 0.667, 0.5592], ["Si", 0.3333, 0.0005, 0.5595], ["Si", 0.1671, 0.1678, 0.5593], ["Si", 0.3331, 0.5004, 0.559], ["Si", 0.5002, 0.8342, 0.5596], ["Si", 0.5, 0.3334, 0.5597], ["Si", 0.6668, 0.6677, 0.5599], ["Si", 0.8325, 0.0005, 0.5594], ["Si", 0.6664, 0.1678, 0.5602], ["Si", 0.8326, 0.5007, 0.5599], ["Si", 0.0002, 0.8339, 0.5594], ["Si", 0.9991, 0.3332, 0.5597], ["C", 0.1667, 0.5, 0.5451], ["C", 0.3333, 0.8333, 0.5451], ["C", 0.1667, 1.0, 0.5451], ["C", 0.3333, 0.3333, 0.5451], ["C", 0.5, 0.6667, 0.5451], ["C", 0.5, 0.1667, 0.5451], ["C", 0.6667, 0.5, 0.5451], ["C", 0.8333, 0.8333, 0.5451], ["C", 0.6667, 1.0, 0.5451], ["C", 0.8333, 0.3333, 0.5451], ["C", 0.0, 0.6667, 0.5451], ["C", 0.0, 0.1667, 0.5451], ["Si", 0.1667, 0.5, 0.5025], ["Si", 0.3333, 0.8333, 0.5025], ["Si", 0.1667, 1.0, 0.5025], ["Si", 0.3333, 0.3333, 0.5025], ["Si", 0.5, 0.6667, 0.5025], ["Si", 0.5, 0.1667, 0.5025], ["Si", 0.6667, 0.5, 0.5025], ["Si", 0.8333, 0.8333, 0.5025], ["Si", 0.6667, 1.0, 0.5025], ["Si", 0.8333, 0.3333, 0.5025], ["Si", 0.0, 0.6667, 0.5025], ["Si", 0.0, 0.1667, 0.5025], ["C", 0.1667, 0.6667, 0.4883], ["C", 0.3333, 0.0, 0.4883], ["C", 0.1667, 0.1667, 0.4883], ["C", 0.3333, 0.5, 0.4883], ["C", 0.5, 0.8333, 0.4883], ["C", 0.5, 0.3333, 0.4883], ["C", 0.6667, 0.6667, 0.4883], ["C", 0.8333, 0.0, 0.4883], ["C", 0.6667, 0.1667, 0.4883], ["C", 0.8333, 0.5, 0.4883], ["C", 0.0, 0.8333, 0.4883], ["C", 0.0, 0.3333, 0.4883], ["Si", 0.1667, 0.6667, 0.4459], ["Si", 0.3333, 0.0, 0.4459], ["Si", 0.1667, 0.1667, 0.4459], ["Si", 0.3333, 0.5, 0.4459], ["Si", 0.5, 0.8333, 0.4459], ["Si", 0.5, 0.3333, 0.4459], ["Si", 0.6667, 0.6667, 0.4459], ["Si", 0.8333, 0.0, 0.4459], ["Si", 0.6667, 0.1667, 0.4459], ["Si", 0.8333, 0.5, 0.4459], ["Si", 0.0, 0.8333, 0.4459], ["Si", 0.0, 0.3333, 0.4459], ["C", 1.0, 0.5, 0.4319], ["C", 0.1667, 0.8333, 0.4319], ["C", 0.0, 0.0, 0.4319], ["C", 0.1667, 0.3333, 0.4319], ["C", 0.3333, 0.6667, 0.4319], ["C", 0.3333, 0.1667, 0.4319], ["C", 0.5, 0.5, 0.4319], ["C", 0.6667, 0.8333, 0.4319], ["C", 0.5, 1.0, 0.4319], ["C", 0.6667, 0.3333, 0.4319], ["C", 0.8333, 0.6667, 0.4319], ["C", 0.8333, 0.1667, 0.4319], ["Si", 1.0, 0.5, 0.3894], ["Si", 0.1667, 0.8333, 0.3894], ["Si", 0.0, 0.0, 0.3894], ["Si", 0.1667, 0.3333, 0.3894], ["Si", 0.3333, 0.6667, 0.3894], ["Si", 0.3333, 0.1667, 0.3894], ["Si", 0.5, 0.5, 0.3894], ["Si", 0.6667, 0.8333, 0.3894], ["Si", 0.5, 1.0, 0.3894], ["Si", 0.6667, 0.3333, 0.3894], ["Si", 0.8333, 0.6667, 0.3894], ["Si", 0.8333, 0.1667, 0.3894], ["C", 0.1667, 0.6667, 0.3752], ["C", 0.3333, 0.0, 0.3752], ["C", 0.1667, 0.1667, 0.3752], ["C", 0.3333, 0.5, 0.3752], ["C", 0.5, 0.8333, 0.3752], ["C", 0.5, 0.3333, 0.3752], ["C", 0.6667, 0.6667, 0.3752], ["C", 0.8333, 0.0, 0.3752], ["C", 0.6667, 0.1667, 0.3752], ["C", 0.8333, 0.5, 0.3752], ["C", 0.0, 0.8333, 0.3752], ["C", 0.0, 0.3333, 0.3752], ["H", 0.1667, 0.6667, 0.3512], ["H", 0.3333, 0.0, 0.3512], ["H", 0.1667, 0.1667, 0.3512], ["H", 0.3333, 0.5, 0.3512], ["H", 0.5, 0.8333, 0.3512], ["H", 0.5, 0.3333, 0.3512], ["H", 0.6667, 0.6667, 0.3512], ["H", 0.8333, 0.0, 0.3512], ["H", 0.6667, 0.1667, 0.3512], ["H", 0.8333, 0.5, 0.3512], ["H", 0.0, 0.8333, 0.3512], ["H", 0.0, 0.3333, 0.3512], ["Si", 0.0013, 0.4984, 0.9999], ["Si", 0.1709, 0.8345, 0.9969], ["Si", 0.0021, 0.998, 0.9981], ["Si", 0.1684, 0.3324, 0.0004], ["Si", 0.3356, 0.6635, 0.0004], ["Si", 0.3358, 0.1683, 0.9991], ["Si", 0.5076, 0.5001, 0.0015], ["Si", 0.6697, 0.8297, 0.998], ["Si", 0.4994, 0.9998, 0.9985], ["Si", 0.6713, 0.3344, 0.9993], ["Si", 0.8384, 0.6663, 0.9992], ["Si", 0.8343, 0.1637, 0.9985], ["C", 0.1685, 0.6663, 0.0134], ["C", 0.3341, 0.9999, 0.0136], ["C", 0.1672, 0.1656, 0.014], ["C", 0.3366, 0.498, 0.0148], ["C", 0.5026, 0.8328, 0.0133], ["C", 0.5041, 0.3322, 0.0145], ["C", 0.672, 0.6676, 0.0146], ["C", 0.8347, 0.9985, 0.0131], ["C", 0.6686, 0.1653, 0.0135], ["C", 0.8367, 0.4998, 0.0146], ["C", 0.0047, 0.8337, 0.0133], ["C", 0.0002, 0.3311, 0.014], ["Si", 0.1667, 0.6672, 0.0559], ["Si", 0.333, 0.9997, 0.0558], ["Si", 0.1665, 0.166, 0.0561], ["Si", 0.3338, 0.4996, 0.0567], ["Si", 0.5008, 0.8336, 0.0558], ["Si", 0.5008, 0.3327, 0.0564], ["Si", 0.668, 0.6674, 0.0564], ["Si", 0.8334, 0.9997, 0.0556], ["Si", 0.6669, 0.1662, 0.0558], ["Si", 0.8339, 0.5001, 0.0563], ["Si", 0.0013, 0.8337, 0.0556], ["Si", 0.9995, 0.3326, 0.0562], ["C", 0.1667, 0.5, 0.0706], ["C", 0.3333, 0.8333, 0.0706], ["C", 0.1667, 1.0, 0.0706], ["C", 0.3333, 0.3333, 0.0706], ["C", 0.5, 0.6667, 0.0706], ["C", 0.5, 0.1667, 0.0706], ["C", 0.6667, 0.5, 0.0706], ["C", 0.8333, 0.8333, 0.0706], ["C", 0.6667, 1.0, 0.0706], ["C", 0.8333, 0.3333, 0.0706], ["C", 0.0, 0.6667, 0.0706], ["C", 0.0, 0.1667, 0.0706], ["Si", 0.1667, 0.5, 0.1131], ["Si", 0.3333, 0.8333, 0.1131], ["Si", 0.1667, 1.0, 0.1131], ["Si", 0.3333, 0.3333, 0.1131], ["Si", 0.5, 0.6667, 0.1131], ["Si", 0.5, 0.1667, 0.1131], ["Si", 0.6667, 0.5, 0.1131], ["Si", 0.8333, 0.8333, 0.1131], ["Si", 0.6667, 1.0, 0.1131], ["Si", 0.8333, 0.3333, 0.1131], ["Si", 0.0, 0.6667, 0.1131], ["Si", 0.0, 0.1667, 0.1131], ["C", 0.1667, 0.6667, 0.1273], ["C", 0.3333, 0.0, 0.1273], ["C", 0.1667, 0.1667, 0.1273], ["C", 0.3333, 0.5, 0.1273], ["C", 0.5, 0.8333, 0.1273], ["C", 0.5, 0.3333, 0.1273], ["C", 0.6667, 0.6667, 0.1273], ["C", 0.8333, 0.0, 0.1273], ["C", 0.6667, 0.1667, 0.1273], ["C", 0.8333, 0.5, 0.1273], ["C", 0.0, 0.8333, 0.1273], ["C", 0.0, 0.3333, 0.1273], ["Si", 0.1667, 0.6667, 0.1697], ["Si", 0.3333, 0.0, 0.1697], ["Si", 0.1667, 0.1667, 0.1697], ["Si", 0.3333, 0.5, 0.1697], ["Si", 0.5, 0.8333, 0.1697], ["Si", 0.5, 0.3333, 0.1697], ["Si", 0.6667, 0.6667, 0.1697], ["Si", 0.8333, 0.0, 0.1697], ["Si", 0.6667, 0.1667, 0.1697], ["Si", 0.8333, 0.5, 0.1697], ["Si", 0.0, 0.8333, 0.1697], ["Si", 0.0, 0.3333, 0.1697], ["C", 1.0, 0.5, 0.1837], ["C", 0.1667, 0.8333, 0.1837], ["C", 0.0, 0.0, 0.1837], ["C", 0.1667, 0.3333, 0.1837], ["C", 0.3333, 0.6667, 0.1837], ["C", 0.3333, 0.1667, 0.1837], ["C", 0.5, 0.5, 0.1837], ["C", 0.6667, 0.8333, 0.1837], ["C", 0.5, 1.0, 0.1837], ["C", 0.6667, 0.3333, 0.1837], ["C", 0.8333, 0.6667, 0.1837], ["C", 0.8333, 0.1667, 0.1837], ["Si", 1.0, 0.5, 0.2263], ["Si", 0.1667, 0.8333, 0.2263], ["Si", 0.0, 0.0, 0.2263], ["Si", 0.1667, 0.3333, 0.2263], ["Si", 0.3333, 0.6667, 0.2263], ["Si", 0.3333, 0.1667, 0.2263], ["Si", 0.5, 0.5, 0.2263], ["Si", 0.6667, 0.8333, 0.2263], ["Si", 0.5, 1.0, 0.2263], ["Si", 0.6667, 0.3333, 0.2263], ["Si", 0.8333, 0.6667, 0.2263], ["Si", 0.8333, 0.1667, 0.2263], ["C", 0.1667, 0.6667, 0.2404], ["C", 0.3333, 0.0, 0.2404], ["C", 0.1667, 0.1667, 0.2404], ["C", 0.3333, 0.5, 0.2404], ["C", 0.5, 0.8333, 0.2404], ["C", 0.5, 0.3333, 0.2404], ["C", 0.6667, 0.6667, 0.2404], ["C", 0.8333, 0.0, 0.2404], ["C", 0.6667, 0.1667, 0.2404], ["C", 0.8333, 0.5, 0.2404], ["C", 0.0, 0.8333, 0.2404], ["C", 0.0, 0.3333, 0.2404], ["H", 0.1667, 0.6667, 0.2645], ["H", 0.3333, 0.0, 0.2645], ["H", 0.1667, 0.1667, 0.2645], ["H", 0.3333, 0.5, 0.2645], ["H", 0.5, 0.8333, 0.2645], ["H", 0.5, 0.3333, 0.2645], ["H", 0.6667, 0.6667, 0.2645], ["H", 0.8333, 0.0, 0.2645], ["H", 0.6667, 0.1667, 0.2645], ["H", 0.8333, 0.5, 0.2645], ["H", 0.0, 0.8333, 0.2645], ["H", 0.0, 0.3333, 0.2645], ["Sn", 0.1115, 0.2453, 0.82], ["O", 0.1806, 0.8326, 0.9605], ["La", 0.3283, 0.0632, 0.9209], ["O", 0.4963, 0.7125, 0.8479], ["O", 0.9991, 0.5119, 0.652], ["O", 0.8285, 0.7392, 0.8513], ["La", 0.0867, 0.9137, 0.8471], ["O", 0.3869, 0.317, 0.7787], ["O", 0.7868, 0.9401, 0.899], ["O", 0.3532, 0.8042, 0.7681], ["O", 0.3942, 0.3343, 0.7086], ["O", 0.3345, 0.6686, 0.652], ["O", 0.2746, 0.3105, 0.9108], ["O", 0.5187, 0.1178, 0.7648], ["O", 0.6856, 0.4181, 0.7297], ["Sn", 0.3268, 0.448, 0.682], ["O", 0.5861, 0.9945, 0.823], ["O", 0.2576, 0.9917, 0.8093], ["O", 0.5057, 0.8883, 0.7056], ["O", 0.6596, 0.3521, 0.6546], ["Sn", 0.7283, 0.268, 0.7515], ["O", 0.5195, 0.5046, 0.9652], ["O", 0.9997, 0.021, 0.6504], ["O", 0.0007, 0.998, 0.962], ["O", 0.2273, 0.6539, 0.7085], ["Sn", 0.6414, 0.3556, 0.8904], ["O", 0.1573, 0.3499, 0.7107], ["La", 0.5814, 0.9152, 0.9256], ["O", 0.0876, 0.9522, 0.8994], ["O", 0.2497, 0.2153, 0.8436], ["La", 0.7374, 0.9126, 0.8472], ["O", 0.4085, 0.6282, 0.9111], ["O", 0.8702, 0.5025, 0.9053], ["O", 0.7786, 0.4135, 0.7885], ["O", 0.6853, 0.342, 0.9632], ["O", 0.8432, 0.6651, 0.9634], ["Sn", 0.9652, 0.4408, 0.8663], ["Sn", 0.8361, 0.3338, 0.937], ["Sn", 0.7024, 0.0044, 0.6851], ["O", 0.994, 0.6038, 0.8347], ["O", 0.307, 0.5192, 0.7581], ["O", 0.7602, 0.6518, 0.7875], ["O", 0.8441, 0.6925, 0.6529], ["O", 0.967, 0.0329, 0.8275], ["O", 0.6695, 0.8494, 0.6539], ["O", 0.7157, 0.1877, 0.7066], ["O", 0.8267, 0.1658, 0.6538], ["O", 0.661, 0.1984, 0.9115], ["La", 0.391, 0.4653, 0.8683], ["O", 0.1353, 0.0822, 0.7369], ["O", 0.1683, 0.8317, 0.652], ["Sn", 0.7865, 0.5595, 0.8261], ["O", 0.9766, 0.3183, 0.8329], ["O", 0.9366, 0.4331, 0.7427], ["La", 0.683, 0.5771, 0.6906], ["O", 0.4921, 0.9964, 0.6535], ["Sn", 0.3571, 0.4728, 0.9407], ["La", 0.4853, 0.1873, 0.6917], ["O", 0.4891, 0.4986, 0.6515], ["La", 0.495, 0.5697, 0.7936], ["Sn", 0.8534, 0.5868, 0.7555], ["La", 0.1816, 0.6583, 0.9258], ["Sn", 0.3364, 0.7718, 0.8528], ["La", 0.461, 0.2071, 0.8196], ["O", 0.364, 0.8677, 0.8983], ["La", 0.0921, 0.5127, 0.7887], ["O", 0.3327, 0.6462, 0.964], ["O", 0.1665, 0.3529, 0.6518], ["La", 0.2234, 0.9307, 0.7601], ["O", 0.8387, 0.168, 0.9612], ["O", 0.0737, 0.248, 0.7751], ["O", 0.8922, 0.7212, 0.7205], ["O", 0.264, 0.4661, 0.8195], ["O", 0.4937, 0.9994, 0.9624], ["O", 0.05, 0.6984, 0.7733], ["Sn", 0.9012, 0.0115, 0.757], ["O", 0.8562, 0.0015, 0.7096], ["Sn", 0.2502, 0.3001, 0.7458], ["Sn", 0.407, 0.7052, 0.7338], ["O", 0.1757, 0.5783, 0.8759], ["La", 0.8132, 0.7337, 0.9192], ["Sn", 0.561, 0.9581, 0.78], ["Sn", 0.3173, 0.8179, 0.6789], ["O", 0.7503, 0.3754, 0.8522], ["O", 0.5894, 0.7961, 0.7625], ["O", 0.4864, 0.6173, 0.7046], ["O", 0.0003, 0.4912, 0.963], ["O", 0.1711, 0.3399, 0.9637], ["O", 0.2833, 0.956, 0.7049], ["La", 0.9719, 0.3768, 0.6917], ["O", 0.7659, 0.1085, 0.7659], ["O", 0.9726, 0.3254, 0.9046], ["O", 0.5662, 0.4622, 0.8319], ["O", 0.4486, 0.205, 0.876], ["La", 0.0269, 0.138, 0.9215], ["O", 0.3281, 0.1646, 0.6527], ["La", 0.0471, 0.9342, 0.6902], ["O", 0.6071, 0.5164, 0.9], ["O", 0.6719, 0.8243, 0.9617], ["O", 0.3366, 0.1787, 0.9634]]}, "structure_after_r2scan": {"lattice_angstrom": [[9.228, 5.328, 0.0], [-9.228, 5.328, 0.0], [0.0, 0.0, 44.513]], "sites_fractional": [["Si", 0.9958, 0.5017, 0.6168], ["Si", 0.1628, 0.8314, 0.6154], ["Si", 0.9977, 0.0029, 0.6156], ["Si", 0.1605, 0.3348, 0.6147], ["Si", 0.3295, 0.6664, 0.6149], ["Si", 0.3277, 0.1698, 0.6163], ["Si", 0.4917, 0.4959, 0.6145], ["Si", 0.6637, 0.8315, 0.6162], ["Si", 0.4976, 0.9977, 0.6158], ["Si", 0.6609, 0.3337, 0.6179], ["Si", 0.833, 0.6698, 0.6166], ["Si", 0.8268, 0.1618, 0.6167], ["C", 0.1628, 0.6662, 0.6012], ["C", 0.331, 0.0015, 0.6031], ["C", 0.1638, 0.169, 0.6012], ["C", 0.3284, 0.5001, 0.6008], ["C", 0.4981, 0.8332, 0.6015], ["C", 0.4961, 0.3315, 0.6014], ["C", 0.6627, 0.6646, 0.6025], ["C", 0.8289, 0.9984, 0.6016], ["C", 0.6628, 0.167, 0.6028], ["C", 0.8286, 0.5001, 0.6028], ["C", 0.9984, 0.8349, 0.6018], ["C", 0.9927, 0.3318, 0.6024], ["Si", 0.1657, 0.6663, 0.5591], ["Si", 0.3332, 0.0006, 0.5596], ["Si", 0.1665, 0.1673, 0.5591], ["Si", 0.3324, 0.4999, 0.5588], ["Si", 0.5001, 0.8334, 0.5591], ["Si", 0.4996, 0.3327, 0.5592], ["Si", 0.6662, 0.6662, 0.5595], ["Si", 0.8325, 0.9998, 0.5593], ["Si", 0.6661, 0.1668, 0.5597], ["Si", 0.8323, 0.4998, 0.5599], ["Si", 0.9998, 0.8334, 0.5593], ["Si", 0.9982, 0.3326, 0.5595], ["C", 0.1667, 0.5, 0.5451], ["C", 0.3333, 0.8333, 0.5451], ["C", 0.1667, 1.0, 0.5451], ["C", 0.3333, 0.3333, 0.5451], ["C", 0.5, 0.6667, 0.5451], ["C", 0.5, 0.1667, 0.5451], ["C", 0.6667, 0.5, 0.5451], ["C", 0.8333, 0.8333, 0.5451], ["C", 0.6667, 1.0, 0.5451], ["C", 0.8333, 0.3333, 0.5451], ["C", 0.0, 0.6667, 0.5451], ["C", 0.0, 0.1667, 0.5451], ["Si", 0.1667, 0.5, 0.5025], ["Si", 0.3333, 0.8333, 0.5025], ["Si", 0.1667, 1.0, 0.5025], ["Si", 0.3333, 0.3333, 0.5025], ["Si", 0.5, 0.6667, 0.5025], ["Si", 0.5, 0.1667, 0.5025], ["Si", 0.6667, 0.5, 0.5025], ["Si", 0.8333, 0.8333, 0.5025], ["Si", 0.6667, 1.0, 0.5025], ["Si", 0.8333, 0.3333, 0.5025], ["Si", 0.0, 0.6667, 0.5025], ["Si", 0.0, 0.1667, 0.5025], ["C", 0.1667, 0.6667, 0.4883], ["C", 0.3333, 0.0, 0.4883], ["C", 0.1667, 0.1667, 0.4883], ["C", 0.3333, 0.5, 0.4883], ["C", 0.5, 0.8333, 0.4883], ["C", 0.5, 0.3333, 0.4883], ["C", 0.6667, 0.6667, 0.4883], ["C", 0.8333, 0.0, 0.4883], ["C", 0.6667, 0.1667, 0.4883], ["C", 0.8333, 0.5, 0.4883], ["C", 0.0, 0.8333, 0.4883], ["C", 0.0, 0.3333, 0.4883], ["Si", 0.1667, 0.6667, 0.4459], ["Si", 0.3333, 0.0, 0.4459], ["Si", 0.1667, 0.1667, 0.4459], ["Si", 0.3333, 0.5, 0.4459], ["Si", 0.5, 0.8333, 0.4459], ["Si", 0.5, 0.3333, 0.4459], ["Si", 0.6667, 0.6667, 0.4459], ["Si", 0.8333, 0.0, 0.4459], ["Si", 0.6667, 0.1667, 0.4459], ["Si", 0.8333, 0.5, 0.4459], ["Si", 0.0, 0.8333, 0.4459], ["Si", 0.0, 0.3333, 0.4459], ["C", 1.0, 0.5, 0.4319], ["C", 0.1667, 0.8333, 0.4319], ["C", 0.0, 0.0, 0.4319], ["C", 0.1667, 0.3333, 0.4319], ["C", 0.3333, 0.6667, 0.4319], ["C", 0.3333, 0.1667, 0.4319], ["C", 0.5, 0.5, 0.4319], ["C", 0.6667, 0.8333, 0.4319], ["C", 0.5, 1.0, 0.4319], ["C", 0.6667, 0.3333, 0.4319], ["C", 0.8333, 0.6667, 0.4319], ["C", 0.8333, 0.1667, 0.4319], ["Si", 1.0, 0.5, 0.3894], ["Si", 0.1667, 0.8333, 0.3894], ["Si", 0.0, 0.0, 0.3894], ["Si", 0.1667, 0.3333, 0.3894], ["Si", 0.3333, 0.6667, 0.3894], ["Si", 0.3333, 0.1667, 0.3894], ["Si", 0.5, 0.5, 0.3894], ["Si", 0.6667, 0.8333, 0.3894], ["Si", 0.5, 1.0, 0.3894], ["Si", 0.6667, 0.3333, 0.3894], ["Si", 0.8333, 0.6667, 0.3894], ["Si", 0.8333, 0.1667, 0.3894], ["C", 0.1667, 0.6667, 0.3752], ["C", 0.3333, 0.0, 0.3752], ["C", 0.1667, 0.1667, 0.3752], ["C", 0.3333, 0.5, 0.3752], ["C", 0.5, 0.8333, 0.3752], ["C", 0.5, 0.3333, 0.3752], ["C", 0.6667, 0.6667, 0.3752], ["C", 0.8333, 0.0, 0.3752], ["C", 0.6667, 0.1667, 0.3752], ["C", 0.8333, 0.5, 0.3752], ["C", 0.0, 0.8333, 0.3752], ["C", 0.0, 0.3333, 0.3752], ["H", 0.1667, 0.6667, 0.3512], ["H", 0.3333, 0.0, 0.3512], ["H", 0.1667, 0.1667, 0.3512], ["H", 0.3333, 0.5, 0.3512], ["H", 0.5, 0.8333, 0.3512], ["H", 0.5, 0.3333, 0.3512], ["H", 0.6667, 0.6667, 0.3512], ["H", 0.8333, 0.0, 0.3512], ["H", 0.6667, 0.1667, 0.3512], ["H", 0.8333, 0.5, 0.3512], ["H", 0.0, 0.8333, 0.3512], ["H", 0.0, 0.3333, 0.3512], ["Si", 0.0017, 0.5023, 0.0008], ["Si", 0.1706, 0.8352, 0.9976], ["Si", 0.0085, 0.0044, 0.9989], ["Si", 0.1694, 0.34, 0.0003], ["Si", 0.3421, 0.6751, 0.9992], ["Si", 0.3395, 0.1802, 0.9996], ["Si", 0.5097, 0.5092, 0.0011], ["Si", 0.6747, 0.837, 0.9987], ["Si", 0.5006, 0.0073, 0.9994], ["Si", 0.6719, 0.3394, 0.9999], ["Si", 0.8408, 0.671, 0.0], ["Si", 0.8361, 0.1682, 0.0], ["C", 0.1709, 0.6695, 0.013], ["C", 0.3338, 0.0064, 0.0128], ["C", 0.1706, 0.1732, 0.0138], ["C", 0.3387, 0.5054, 0.0134], ["C", 0.5073, 0.8407, 0.0131], ["C", 0.5065, 0.3401, 0.0142], ["C", 0.6741, 0.6728, 0.0143], ["C", 0.8395, 0.0035, 0.013], ["C", 0.6702, 0.1705, 0.0136], ["C", 0.8373, 0.5032, 0.0147], ["C", 0.0064, 0.8375, 0.0135], ["C", 0.0016, 0.3355, 0.014], ["Si", 0.1672, 0.6673, 0.056], ["Si", 0.3325, 0.0009, 0.0559], ["Si", 0.1671, 0.1675, 0.0563], ["Si", 0.3341, 0.5009, 0.0563], ["Si", 0.5015, 0.8349, 0.056], ["Si", 0.5012, 0.3343, 0.0566], ["Si", 0.668, 0.6679, 0.0565], ["Si", 0.8343, 0.0003, 0.056], ["Si", 0.6671, 0.1671, 0.0563], ["Si", 0.8339, 0.5006, 0.0567], ["Si", 0.0015, 0.8342, 0.056], ["Si", 0.9999, 0.3332, 0.0566], ["C", 0.1667, 0.5, 0.0706], ["C", 0.3333, 0.8333, 0.0706], ["C", 0.1667, 1.0, 0.0706], ["C", 0.3333, 0.3333, 0.0706], ["C", 0.5, 0.6667, 0.0706], ["C", 0.5, 0.1667, 0.0706], ["C", 0.6667, 0.5, 0.0706], ["C", 0.8333, 0.8333, 0.0706], ["C", 0.6667, 1.0, 0.0706], ["C", 0.8333, 0.3333, 0.0706], ["C", 0.0, 0.6667, 0.0706], ["C", 0.0, 0.1667, 0.0706], ["Si", 0.1667, 0.5, 0.1131], ["Si", 0.3333, 0.8333, 0.1131], ["Si", 0.1667, 1.0, 0.1131], ["Si", 0.3333, 0.3333, 0.1131], ["Si", 0.5, 0.6667, 0.1131], ["Si", 0.5, 0.1667, 0.1131], ["Si", 0.6667, 0.5, 0.1131], ["Si", 0.8333, 0.8333, 0.1131], ["Si", 0.6667, 1.0, 0.1131], ["Si", 0.8333, 0.3333, 0.1131], ["Si", 0.0, 0.6667, 0.1131], ["Si", 0.0, 0.1667, 0.1131], ["C", 0.1667, 0.6667, 0.1273], ["C", 0.3333, 0.0, 0.1273], ["C", 0.1667, 0.1667, 0.1273], ["C", 0.3333, 0.5, 0.1273], ["C", 0.5, 0.8333, 0.1273], ["C", 0.5, 0.3333, 0.1273], ["C", 0.6667, 0.6667, 0.1273], ["C", 0.8333, 0.0, 0.1273], ["C", 0.6667, 0.1667, 0.1273], ["C", 0.8333, 0.5, 0.1273], ["C", 0.0, 0.8333, 0.1273], ["C", 0.0, 0.3333, 0.1273], ["Si", 0.1667, 0.6667, 0.1697], ["Si", 0.3333, 0.0, 0.1697], ["Si", 0.1667, 0.1667, 0.1697], ["Si", 0.3333, 0.5, 0.1697], ["Si", 0.5, 0.8333, 0.1697], ["Si", 0.5, 0.3333, 0.1697], ["Si", 0.6667, 0.6667, 0.1697], ["Si", 0.8333, 0.0, 0.1697], ["Si", 0.6667, 0.1667, 0.1697], ["Si", 0.8333, 0.5, 0.1697], ["Si", 0.0, 0.8333, 0.1697], ["Si", 0.0, 0.3333, 0.1697], ["C", 1.0, 0.5, 0.1837], ["C", 0.1667, 0.8333, 0.1837], ["C", 0.0, 0.0, 0.1837], ["C", 0.1667, 0.3333, 0.1837], ["C", 0.3333, 0.6667, 0.1837], ["C", 0.3333, 0.1667, 0.1837], ["C", 0.5, 0.5, 0.1837], ["C", 0.6667, 0.8333, 0.1837], ["C", 0.5, 1.0, 0.1837], ["C", 0.6667, 0.3333, 0.1837], ["C", 0.8333, 0.6667, 0.1837], ["C", 0.8333, 0.1667, 0.1837], ["Si", 1.0, 0.5, 0.2263], ["Si", 0.1667, 0.8333, 0.2263], ["Si", 0.0, 0.0, 0.2263], ["Si", 0.1667, 0.3333, 0.2263], ["Si", 0.3333, 0.6667, 0.2263], ["Si", 0.3333, 0.1667, 0.2263], ["Si", 0.5, 0.5, 0.2263], ["Si", 0.6667, 0.8333, 0.2263], ["Si", 0.5, 1.0, 0.2263], ["Si", 0.6667, 0.3333, 0.2263], ["Si", 0.8333, 0.6667, 0.2263], ["Si", 0.8333, 0.1667, 0.2263], ["C", 0.1667, 0.6667, 0.2404], ["C", 0.3333, 0.0, 0.2404], ["C", 0.1667, 0.1667, 0.2404], ["C", 0.3333, 0.5, 0.2404], ["C", 0.5, 0.8333, 0.2404], ["C", 0.5, 0.3333, 0.2404], ["C", 0.6667, 0.6667, 0.2404], ["C", 0.8333, 0.0, 0.2404], ["C", 0.6667, 0.1667, 0.2404], ["C", 0.8333, 0.5, 0.2404], ["C", 0.0, 0.8333, 0.2404], ["C", 0.0, 0.3333, 0.2404], ["H", 0.1667, 0.6667, 0.2645], ["H", 0.3333, 0.0, 0.2645], ["H", 0.1667, 0.1667, 0.2645], ["H", 0.3333, 0.5, 0.2645], ["H", 0.5, 0.8333, 0.2645], ["H", 0.5, 0.3333, 0.2645], ["H", 0.6667, 0.6667, 0.2645], ["H", 0.8333, 0.0, 0.2645], ["H", 0.6667, 0.1667, 0.2645], ["H", 0.8333, 0.5, 0.2645], ["H", 0.0, 0.8333, 0.2645], ["H", 0.0, 0.3333, 0.2645], ["Sn", 0.0619, 0.1855, 0.8228], ["O", 0.1773, 0.8286, 0.9605], ["La", 0.2608, 0.0191, 0.9258], ["O", 0.4476, 0.651, 0.8435], ["O", 0.9966, 0.5066, 0.6532], ["O", 0.7784, 0.6797, 0.8527], ["La", 0.0381, 0.8525, 0.8507], ["O", 0.3426, 0.2452, 0.7812], ["O", 0.751, 0.9023, 0.898], ["O", 0.309, 0.743, 0.7663], ["O", 0.3585, 0.2496, 0.7133], ["O", 0.3289, 0.6656, 0.6513], ["O", 0.2227, 0.2314, 0.9113], ["O", 0.492, 0.065, 0.7674], ["O", 0.6784, 0.379, 0.7281], ["Sn", 0.3005, 0.346, 0.6795], ["O", 0.5117, 0.9136, 0.8242], ["O", 0.24, 0.8926, 0.8195], ["O", 0.47, 0.8297, 0.7045], ["O", 0.646, 0.3321, 0.655], ["Sn", 0.6972, 0.2201, 0.7523], ["O", 0.5234, 0.5246, 0.9638], ["O", 0.0024, 0.0139, 0.6515], ["O", 0.023, 0.01, 0.9621], ["O", 0.1878, 0.5912, 0.7082], ["Sn", 0.6089, 0.306, 0.8924], ["O", 0.1225, 0.2634, 0.7098], ["La", 0.5619, 0.911, 0.9299], ["O", 0.0406, 0.8995, 0.8993], ["O", 0.202, 0.1443, 0.8435], ["La", 0.7038, 0.8567, 0.8485], ["O", 0.3428, 0.5355, 0.9114], ["O", 0.8282, 0.4736, 0.9037], ["O", 0.7594, 0.3746, 0.7858], ["O", 0.678, 0.3448, 0.9631], ["O", 0.8479, 0.6677, 0.9641], ["Sn", 0.9389, 0.4153, 0.8663], ["Sn", 0.8282, 0.3337, 0.9386], ["Sn", 0.6638, 0.9706, 0.6813], ["O", 0.9512, 0.5543, 0.8316], ["O", 0.2681, 0.4598, 0.7579], ["O", 0.712, 0.6006, 0.7895], ["O", 0.8396, 0.6835, 0.6536], ["O", 0.9201, 0.972, 0.824], ["O", 0.6635, 0.8262, 0.6533], ["O", 0.6773, 0.1342, 0.7086], ["O", 0.814, 0.1489, 0.6542], ["O", 0.67, 0.1766, 0.9123], ["La", 0.34, 0.3946, 0.8694], ["O", 0.0643, 0.0151, 0.7434], ["O", 0.1646, 0.8295, 0.6528], ["Sn", 0.7414, 0.5035, 0.827], ["O", 0.9346, 0.2537, 0.8416], ["O", 0.9125, 0.3155, 0.7436], ["La", 0.6613, 0.5372, 0.6864], ["O", 0.4976, 0.9865, 0.6541], ["Sn", 0.3501, 0.3953, 0.9402], ["La", 0.4702, 0.1405, 0.6903], ["O", 0.4728, 0.4793, 0.6512], ["La", 0.4467, 0.5123, 0.7962], ["Sn", 0.8036, 0.5547, 0.7557], ["La", 0.1811, 0.6125, 0.9266], ["Sn", 0.3362, 0.7565, 0.8515], ["La", 0.4186, 0.143, 0.8248], ["O", 0.3702, 0.8446, 0.8922], ["La", 0.0528, 0.4609, 0.7856], ["O", 0.3561, 0.6886, 0.9625], ["O", 0.1538, 0.3417, 0.6518], ["La", 0.1917, 0.8813, 0.7627], ["O", 0.8376, 0.1692, 0.9618], ["O", 0.041, 0.2035, 0.777], ["O", 0.8434, 0.6867, 0.7206], ["O", 0.2127, 0.4007, 0.8201], ["O", 0.4906, 0.0158, 0.9628], ["O", 0.0101, 0.6453, 0.767], ["Sn", 0.8982, 0.0598, 0.7476], ["O", 0.8222, 0.9729, 0.7082], ["Sn", 0.2276, 0.2506, 0.7471], ["Sn", 0.374, 0.6405, 0.731], ["O", 0.1532, 0.591, 0.8694], ["La", 0.7502, 0.6805, 0.9234], ["Sn", 0.5146, 0.8905, 0.7791], ["Sn", 0.2718, 0.7644, 0.6808], ["O", 0.7131, 0.3266, 0.8528], ["O", 0.5461, 0.733, 0.7622], ["O", 0.439, 0.5276, 0.7059], ["O", 0.994, 0.4914, 0.9633], ["O", 0.1685, 0.3514, 0.9629], ["O", 0.2445, 0.9035, 0.7089], ["La", 0.9673, 0.3481, 0.6895], ["O", 0.7278, 0.0434, 0.7703], ["O", 0.9852, 0.3469, 0.9068], ["O", 0.5212, 0.403, 0.8332], ["O", 0.4155, 0.155, 0.8786], ["La", 0.9737, 0.1074, 0.923], ["O", 0.3213, 0.1813, 0.6539], ["La", 0.0079, 0.8876, 0.6892], ["O", 0.5429, 0.4452, 0.905], ["O", 0.6861, 0.837, 0.9615], ["O", 0.3464, 0.2119, 0.9625]]}, "definitions": "The barrier for holes is the channel's valence edge less the insulator's, and that for electrons is the insulator's conduction edge less the channel's. By our own rule, the glass's valence edge passes over one filled level for every 20 anions, which in oxides usually puts it 0.2 to 0.7 eV under the highest, and with nitrogen can put it further. Its conduction edge passes over up to as many empty levels that are spread over fewer than ten atoms.", "notes_on_the_results": {"why_null": "Most of this design's stacks have no gap, so charge can cross their interfaces and pin the line-up. The mean barriers are left null, as are those of each stack with no gap."}, "run_times": ["r²SCAN and HSE06 on the channel's crystal (8 atoms): 8 s on 16 vCPUs (Intel Xeon).", "melt, quench and vibrations of the glass with PET-MAD, 6 runs (99 atoms): 1,789 to 1,853 s each on 4 vCPUs (AMD EPYC).", "r²SCAN relaxation of the glass in the DFT code, 6 runs (99 atoms): 141 to 544 s each on 16 vCPUs (AMD EPYC).", "levels of the glass in the DFT code, once with HSE06 and twice with dielectric-dependent PBE0, 6 runs (99 atoms): 330 to 465 s each on 16 vCPUs (AMD EPYC).", "melt and quench of the insulator on the channel with PET-MAD, 10 runs (268 atoms): 688 to 6,165 s each on 16 vCPUs (AMD EPYC, Intel Xeon).", "r²SCAN relaxation of the stack in the DFT code, 10 runs (364 atoms): 269 to 639 s each on 16 vCPUs (AMD EPYC, Intel Xeon)."]}